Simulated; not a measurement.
{"formula": "RbFeMo2O8", "space_group": "P-3", "property": "band gap", "method": {"name": "HSE06, without phonons or spin–orbit coupling", "program": "dft", "known_error": "In our tests on 44 magnetic insulators of 3d metals, HSE06 missed the measured gap, mostly an edge of absorption, by 0.7 eV on average, and was usually too wide."}, "notes": ["Whether the gap is direct is judged in the zone of the magnetic cell, which is twice as large as the crystal's primitive cell and folds its bands.", "Excitations within a partly filled d shell can absorb light far below this gap.", "The remaining notes are on the crystal's structure and ground state.", "r²SCAN+U can choose the wrong magnetic order, or give one to a crystal that really has none."], "values": {"band_gap_eV": 3.95, "gap_type": "indirect, but nearly direct", "least_direct_gap_eV": 3.97, "sizes_of_the_largest_moments_within_atomic_spheres_μB": {"Fe": 4.08}}, "measured": ["Measured: ordered moment 3.9 μB (for Fe, 2 K, neutron diffraction).", "Measured: ordered moment 3.9 μB (for Fe)."], "structure": {"cell": {"a": 5.603, "c": 7.579}, "sites": [["Rb", "1a", 0, 0, 0], ["Fe", "1b", 0, 0, 0.5], ["Mo", "2d", "1/3", "2/3", 0.2726], ["O", "2d", "1/3", "2/3", 0.0454], ["O", "6g", 0.1014, 0.3242, 0.3443]], "relaxed_in": "r²SCAN+U (U = 2.5 eV on Fe and 2.7 eV on Mo)", "starting_structure": "a calculated one from the Materials Project"}, "ground_state": {"method": "r²SCAN+U", "program": "dft", "energy_above_hull_meV_per_atom": 0, "band_gap_eV": 2.96, "magnetic_order": "antiferromagnetic"}, "run_times": {"this_property": ["HSE06 single point with band energies (24 atoms, 24 k-points, bands at 5 k-points, spin-polarised): 1.7 min on 16 vCPUs (AMD EPYC)."]}}